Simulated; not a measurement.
{"formula": "BaCuSF", "space_group": "P4/nmm", "property": "relaxed structure and ground state", "method": {"name": "optB86b-vdW", "program": "VASP 6.6.1", "in_general": "The crystal is relaxed with density functional theory in VASP, a plane-wave PAW code, using optB86b-vdW, a nonlocal van der Waals functional, with spin. DFT starts from a learned potential's guess (PET-MAD or PET-OMat) where that lies near the starting structure, and from the starting structure too where the guess goes far. A few collinear magnetic orders are tried wherever a moment survives, and the relaxation keeps the starting symmetry unless such an order lowers it. All this is at 0 K, for perfectly ordered crystals, without zero-point energy, spin–orbit coupling or a Hubbard U. VASP gives the energies, forces and stresses, and our own optimiser moves the atoms and the cell, with the stress corrected for the finite cutoff."}, "values": {"volume_Å3_per_atom": 18.73, "density_g_per_cm3": 5.58, "formation_energy_eV_per_atom": -2.182, "band_gap_eV": 1.64, "least_direct_gap_eV": 1.64, "magnetic_order": "none"}, "structure": {"origin_choice": 2, "cell": {"a": 4.085, "c": 8.982}, "sites": [["Ba", "2c", 0.25, 0.25, 0.3199], ["Cu", "2a", 0.75, 0.25, 0], ["S", "2c", 0.25, 0.25, 0.8532], ["F", "2b", 0.75, 0.25, 0.5]], "relaxed_in": "optB86b-vdW", "starting_structure": "a calculated one from the Materials Project", "before_relaxation": {"space_group": "P4/nmm", "origin_choice": 2, "cell": {"a": 4.13, "c": 9.106}, "sites": [["Ba", "2c", 0.25, 0.25, 0.3199], ["Cu", "2a", 0.75, 0.25, 0], ["S", "2c", 0.25, 0.25, 0.8565], ["F", "2b", 0.75, 0.25, 0.5]]}}, "notes_on_the_results": {"notes": ["Relaxed BaCuSF: space group P4/nmm, 8 atoms in the primitive cell, 18.73 Å³ per atom, 5.58 g/cm³", "Neighbours: Ba has 4 F at 2.61 Å and 4 S at 3.28 Å. Cu has 4 S at 2.43 Å and 4 Cu at 2.89 Å [CuS₄ tetrahedron, angles 107 to 114°]. S has 4 Cu at 2.43 Å and 4 Ba at 3.28 Å. F has 4 Ba at 2.61 Å. The shortest Ba–Cu distance is 3.53 Å.", "Formation energy: −2.182 eV per atom, from bcc Ba (space group Im-3m), fcc Cu (space group Fm-3m), orthorhombic S₈ (space group Fddd) and F₂ molecules.", "Magnetism: no moments survive from a start with parallel spins.", "Band gap (optB86b-vdW): 1.64 eV, direct, at Γ."]}, "run_times": {"this_calculation": ["VASP, optB86b-vdW single point, 2 runs (8 atoms): 31 s (32 k-points, spin-polarised, light settings) and 44 s (128 k-points) on 16 vCPUs (AMD EPYC).", "The learned potential PET-OMat, finite-difference Hessian to precondition DFT's relaxation (8 atoms): 7 s on 4 vCPUs (AMD EPYC).", "VASP, optB86b-vdW relaxation (8 atoms, 32 k-points, 3 steps): 73 s on 16 vCPUs (AMD EPYC).", "VASP, optB86b-vdW single point with band energies (8 atoms, 64 k-points, bands at 66 k-points): 73 s on 16 vCPUs (AMD EPYC).", "Together these used 59 vCPU-minutes."]}}